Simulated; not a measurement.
{"material": "amorphous SiO₂/largely crystalline HfO₂ with an oxide layer of Zr, at 10.9×10¹⁴ cations/cm²", "family": "thinner and thicker dipole layers between amorphous silica and largely crystalline hafnia", "design": {"dopant": "Zr", "codopant": null, "share": 50, "cations": 12}, "added_cations_1e14_per_cm2": {"Zr": 10.88}, "method": "Learned potentials made this structure. NEP89 quenched the two films, and PET-MAD relaxed them, and then, with every mass set to 25 u, melted the middle of the stack at 5000 K, held it at 3200 K for 4.5 ps, cooled it to 1400 K in 9 ps and then to 100 K, and relaxed it. r²SCAN at 500 eV (PAW, Γ point, dipole correction) then relaxed it for up to 12 steps, towards 0.12 eV/Å. Atoms tagged 0 stayed where the potentials put them, and those tagged 2 moved as one body. The undoped stacks' and crystalline oxides' values were calculated beforehand in the DFT code, with the same PAW files. A threshold shift is the vacuum step of a blank, which is the same stack with a layer of HfO₂, less this stack's. The blank's layer has as many cations as this one. What HSE06 adds to the blank is taken from a blank with eight. No cell was tested for whether bonds still join the silica to the hafnia.", "check_against_measurements": "At this dose the method failed its check. With La, Al and Y, mean shifts from the blank were 0.37 V off, where predicting no shift gives 0.29, though the three came out in the measured order. From the stack with no layer, which wasn't the check's zero, they were 0.20 V off. The measured values were interpolated or scaled from other doses, and the other elements and quantities are unchecked at this one. No measured shift was compared for Zr.", "limits": "There is no silicon channel, gate metal or fixed charge, and the layer was put at the interface by hand. The potentials have no explicit long-range electrostatics. PET-MAD's energies favour large dipoles more than r²SCAN's do, so it probably exaggerates differences between layers. The slab's free faces can set its gap. The melt's height is fixed by an assumed volume for each oxide, which the added thickness mostly repeats.", "note": "This is one small glass. Its step scatters from glass to glass by 0.6 to 1.2 V, depending on the layer, so only the mean of many is a prediction. A state's shares are as the DFT code divides it among the atoms, and another division would give other shares.", "zero_of_the_shifts": "The blank only adds HfO₂ to HfO₂, which should shift nothing, yet its vacuum step lies 0.41 ± 0.05 V from that of the stack with no layer, for an unknown cause. So the zero of these shifts is unsure by about that much, and those from the blank were mostly more negative than the measured ones. This layer's mean shift is negative from the blank and positive from the stack with no layer, so the calculation doesn't show which way it moves a threshold.", "threshold_shift_of_all_cells_V": {"mean": -0.118, "standard_error": 0.066, "cells": 128, "mean_from_the_stack_with_no_layer": 0.292}, "r2SCAN": {"vacuum_step_hafnia_less_silica_eV": -1.813, "slab_gap_eV": 4.054, "highest_filled_state_shares": {"O": 0.95, "Si": 0.04, "Hf": 0.0, "Zr": 0.0}, "lowest_empty_state_shares": {"O": 0.34, "Si": 0.0, "Hf": 0.1, "Zr": 0.55}, "threshold_shift_V": 0.415, "largest_force_left_eV_per_angstrom": 0.073, "dopants": {"Zr": {"effective_coordination_number": 5.08, "oxygen_bond_angstrom": 2.079, "share_of_its_oxygens_on_Si": 0.11, "share_of_its_oxygens_on_Hf": 0.51}}, "Si_O_Si_bridges": 47, "oxygens_on_one_Si": 3, "O_O_bonds": 0}, "structure_from_the_learned_potentials": {"cell_angstrom": [10.5, 10.5, 31.0], "elements": "O Si O O O Si Si Si Si O O Si O O Si O O Si O O O Si O O O O O Si Si Si O O O O O Si O Si O Si O O O Si Si O O O Si Si O O Si O Si O O O O O O Si O O Si O O O O O O Si Hf O O Hf O Hf O Hf O O Hf O Hf O O O O O Hf Hf Hf O O Hf O O O Hf O Hf O Hf O O O O Hf Hf Hf Hf O Hf O O O Hf O O O O O Hf O Hf O O O O Hf O O O O Hf O O O O O Hf O O Zr Zr O O O O Zr O O O O Zr O O O O O Zr O O Zr O O O O Zr Zr Zr O Zr O O O O Zr Zr", "tags": "000101101000011110101101111000110100010111000001100111101000011001010111222211211122221111112221221122221111221112222112212122111112211121222211111111111111111111111111111111111111", "positions_angstrom": [[9.705, 2.914, 5.492], [5.353, 4.503, 6.903], [2.316, 9.972, 6.017], [6.143, 3.712, 10.788], [0.91, 6.389, 7.833], [8.986, 5.868, 12.224], [5.034, 0.013, 11.95], [0.956, 6.766, 6.234], [1.104, 7.196, 11.842], [6.154, 0.969, 8.099], [7.594, 1.298, 5.93], [10.492, 2.656, 8.643], [0.578, 3.699, 7.547], [7.888, 8.674, 10.344], [4.855, 2.75, 11.06], [1.529, 7.225, 10.235], [1.86, 10.122, 10.629], [9.18, 1.547, 6.269], [5.201, 10.119, 10.363], [6.654, 5.392, 6.524], [1.142, 3.615, 11.863], [2.034, 9.849, 12.233], [1.204, 1.643, 9.021], [9.732, 1.873, 12.054], [9.818, 10.497, 10.073], [5.351, 1.612, 12.098], [9.026, 4.259, 12.249], [7.882, 5.614, 7.529], [3.874, 9.891, 6.554], [2.011, 6.292, 9.019], [10.442, 6.356, 12.711], [6.315, 6.339, 10.104], [5.508, 2.968, 6.386], [2.304, 5.939, 12.237], [10.183, 0.298, 5.919], [0.75, 9.684, 6.482], [4.953, 0.424, 5.851], [7.715, 7.15, 9.821], [9.308, 1.839, 7.867], [2.368, 4.564, 11.384], [8.785, 10.039, 12.476], [3.707, 3.705, 11.662], [0.666, 5.363, 5.41], [6.073, 1.426, 6.533], [3.725, 6.947, 6.716], [9.153, 5.271, 6.685], [5.13, 4.514, 8.524], [2.243, 4.85, 9.764], [10.101, 3.322, 11.522], [10.303, 4.247, 6.226], [4.221, 5.457, 6.258], [9.901, 3.388, 9.929], [0.839, 0.094, 9.458], [0.448, 10.226, 15.886], [6.306, 4.773, 9.606], [3.804, 10.355, 8.118], [6.21, 4.5, 15.666], [2.442, 7.147, 5.78], [4.506, 8.368, 6.479], [0.769, 9.697, 8.116], [0.193, 8.203, 6.017], [9.214, 9.328, 11.014], [6.078, 9.656, 12.799], [7.91, 7.113, 8.18], [4.909, 0.551, 9.068], [1.976, 8.293, 12.806], [7.689, 4.542, 8.75], [4.368, 1.962, 9.717], [3.37, 6.848, 8.312], [3.537, 10.316, 12.549], [8.818, 6.315, 10.663], [9.88, 0.665, 13.047], [0.947, 6.572, 25.151], [0.939, 2.569, 23.583], [0.947, 5.095, 23.767], [4.445, 1.318, 25.163], [10.151, 0.349, 18.242], [2.721, 10.325, 20.361], [2.697, 5.421, 25.583], [1.02, 2.431, 21.471], [8.056, 3.687, 20.051], [6.068, 6.449, 21.522], [6.194, 3.981, 24.057], [6.197, 0.169, 25.59], [0.943, 1.314, 25.163], [7.943, 10.348, 23.769], [5.996, 0.764, 15.062], [0.965, 6.35, 19.825], [2.668, 8.946, 21.919], [7.997, 6.205, 19.914], [6.393, 4.894, 20.239], [4.453, 2.4, 21.475], [7.945, 6.57, 25.154], [4.442, 7.818, 23.576], [0.945, 10.35, 23.762], [0.855, 4.263, 16.872], [2.694, 2.611, 25.537], [7.94, 2.571, 23.577], [9.723, 6.481, 21.712], [9.486, 10.204, 20.019], [6.198, 7.861, 25.531], [7.944, 1.319, 25.162], [4.446, 10.346, 23.774], [2.695, 3.979, 24.061], [7.793, 0.928, 19.836], [7.88, 2.275, 17.148], [2.723, 3.742, 21.87], [6.966, 8.292, 15.181], [6.195, 9.232, 24.059], [9.694, 9.235, 24.047], [6.125, 10.273, 20.188], [9.736, 5.058, 20.23], [2.744, 10.273, 18.131], [4.446, 6.565, 25.158], [2.689, 7.864, 25.528], [9.687, 2.615, 25.539], [7.941, 7.82, 23.568], [0.914, 7.654, 21.404], [4.063, 6.512, 19.423], [9.696, 5.426, 25.581], [4.444, 5.094, 23.768], [6.249, 3.695, 21.914], [9.695, 7.866, 25.518], [4.376, 7.562, 21.469], [4.442, 2.567, 23.578], [2.694, 9.232, 24.053], [1.69, 5.409, 15.51], [9.74, 3.466, 15.881], [9.838, 1.198, 21.344], [6.155, 1.207, 21.683], [7.932, 7.6, 21.407], [9.696, 0.171, 25.579], [6.195, 5.419, 25.582], [9.725, 3.7, 21.939], [4.334, 8.961, 19.965], [7.989, 2.28, 21.455], [2.69, 0.169, 25.582], [7.86, 8.92, 19.794], [7.944, 5.098, 23.766], [0.947, 7.82, 23.565], [6.192, 2.612, 25.532], [9.693, 3.983, 24.062], [6.18, 8.973, 21.846], [2.704, 6.432, 21.678], [2.904, 6.868, 14.956], [6.51, 6.339, 14.668], [5.717, 10.012, 18.081], [0.918, 3.864, 20.04], [4.509, 3.906, 19.988], [8.079, 6.278, 16.198], [0.944, 9.234, 17.425], [2.734, 1.174, 21.893], [10.397, 8.404, 11.474], [4.385, 1.084, 19.863], [1.237, 2.234, 16.84], [7.915, 8.174, 17.128], [4.183, 6.272, 16.6], [2.626, 8.194, 16.523], [6.196, 7.472, 17.885], [0.913, 0.188, 13.076], [9.82, 8.093, 17.682], [2.631, 5.038, 20.145], [4.629, 2.347, 17.171], [9.086, 0.938, 14.432], [6.314, 1.035, 16.946], [1.715, 1.542, 19.699], [7.719, 6.296, 13.131], [6.461, 4.618, 18.211], [8.036, 10.204, 16.484], [7.316, 10.062, 14.282], [8.132, 4.36, 16.881], [4.366, 7.999, 17.991], [9.798, 4.857, 18.059], [2.801, 1.816, 18.028], [9.624, 8.978, 21.805], [2.7, 4.129, 17.98], [0.956, 9.206, 19.927], [4.637, 6.679, 14.089], [9.728, 1.28, 16.435], [4.788, 4.467, 17.216]]}, "structure_after_r2SCAN": {"cell_angstrom": [10.5, 10.5, 31.0], "elements": "O Si O O O Si Si Si Si O O Si O O Si O O Si O O O Si O O O O O Si Si Si O O O O O Si O Si O Si O O O Si Si O O O Si Si O O Si O Si O O O O O O Si O O Si O O O O O O Si Hf O O Hf O Hf O Hf O O Hf O Hf O O O O O Hf Hf Hf O O Hf O O O Hf O Hf O Hf O O O O Hf Hf Hf Hf O Hf O O O Hf O O O O O Hf O Hf O O O O Hf O O O O Hf O O O O O Hf O O Zr Zr O O O O Zr O O O O Zr O O O O O Zr O O Zr O O O O Zr Zr Zr O Zr O O O O Zr Zr", "tags": "000101101000011110101101111000110100010111000001100111101000011001010111222211211122221111112221221122221111221112222112212122111112211121222211111111111111111111111111111111111111", "positions_angstrom": [[9.705, 2.914, 5.492], [5.353, 4.503, 6.903], [2.316, 9.972, 6.017], [6.123, 3.728, 10.794], [0.91, 6.389, 7.833], [9.024, 5.933, 12.202], [5.102, 0.012, 11.94], [0.956, 6.766, 6.234], [1.13, 7.219, 11.815], [6.154, 0.969, 8.099], [7.594, 1.298, 5.93], [10.492, 2.656, 8.643], [0.578, 3.699, 7.547], [7.914, 8.679, 10.333], [4.854, 2.747, 11.061], [1.532, 7.242, 10.221], [1.941, 10.096, 10.565], [9.18, 1.547, 6.269], [5.234, 10.118, 10.352], [6.654, 5.392, 6.524], [1.114, 3.716, 11.888], [2.1, 9.882, 12.171], [1.204, 1.643, 9.021], [9.744, 1.92, 11.899], [9.869, 10.489, 10.065], [5.376, 1.616, 12.09], [9.001, 4.317, 12.235], [7.882, 5.614, 7.529], [3.874, 9.891, 6.554], [2.011, 6.292, 9.019], [10.513, 6.345, 12.675], [6.342, 6.339, 10.114], [5.508, 2.968, 6.386], [2.382, 5.995, 12.23], [10.183, 0.298, 5.919], [0.75, 9.684, 6.482], [4.953, 0.424, 5.851], [7.734, 7.153, 9.814], [9.308, 1.839, 7.867], [2.388, 4.59, 11.398], [8.839, 10.086, 12.42], [3.688, 3.675, 11.683], [0.666, 5.363, 5.41], [6.073, 1.426, 6.533], [3.725, 6.947, 6.716], [9.153, 5.271, 6.685], [5.13, 4.514, 8.524], [2.257, 4.867, 9.782], [10.09, 3.408, 11.484], [10.303, 4.247, 6.226], [4.221, 5.457, 6.258], [9.936, 3.482, 9.888], [0.876, 0.092, 9.44], [0.672, 10.35, 15.628], [6.307, 4.777, 9.604], [3.804, 10.355, 8.118], [6.451, 4.602, 15.393], [2.442, 7.147, 5.78], [4.506, 8.368, 6.479], [0.769, 9.697, 8.116], [0.193, 8.203, 6.017], [9.244, 9.324, 10.988], [6.148, 9.663, 12.785], [7.91, 7.113, 8.18], [4.909, 0.551, 9.068], [2.016, 8.326, 12.78], [7.689, 4.542, 8.75], [4.357, 1.953, 9.727], [3.37, 6.848, 8.312], [3.599, 10.306, 12.538], [8.874, 6.337, 10.627], [9.94, 0.74, 12.912], [1.226, 6.747, 24.827], [1.217, 2.745, 23.259], [1.225, 5.27, 23.443], [4.724, 1.493, 24.839], [10.448, 0.528, 17.984], [2.993, 10.487, 20.055], [2.975, 5.596, 25.259], [1.3, 2.603, 21.144], [8.339, 3.841, 19.734], [6.306, 6.637, 21.144], [6.473, 4.156, 23.733], [6.475, 0.345, 25.266], [1.222, 1.49, 24.839], [8.221, 10.523, 23.445], [6.251, 0.96, 14.896], [1.206, 6.519, 19.522], [2.936, 9.115, 21.613], [8.291, 6.373, 19.599], [6.696, 5.062, 19.904], [4.723, 2.596, 21.143], [8.224, 6.746, 24.83], [4.72, 7.994, 23.252], [1.224, 10.525, 23.438], [1.116, 4.392, 16.567], [2.972, 2.787, 25.214], [8.219, 2.746, 23.254], [9.984, 6.653, 21.407], [9.761, 10.37, 19.718], [6.476, 8.036, 25.207], [8.223, 1.494, 24.838], [4.724, 10.521, 23.45], [2.974, 4.154, 23.738], [8.056, 1.08, 19.543], [8.192, 2.437, 16.913], [2.991, 3.914, 21.542], [6.884, 8.463, 15.243], [6.473, 9.408, 23.735], [9.973, 9.411, 23.724], [6.381, 10.431, 19.913], [10.015, 5.226, 19.906], [3.023, 10.391, 17.818], [4.724, 6.741, 24.834], [2.967, 8.039, 25.204], [9.966, 2.79, 25.215], [8.219, 7.996, 23.244], [1.177, 7.811, 21.093], [4.113, 6.767, 19.062], [9.975, 5.601, 25.257], [4.723, 5.27, 23.444], [6.528, 3.875, 21.589], [9.974, 8.041, 25.194], [4.603, 7.722, 21.153], [4.72, 2.742, 23.254], [2.972, 9.407, 23.73], [2.026, 5.488, 15.225], [10.001, 3.639, 15.573], [10.119, 1.374, 21.023], [6.414, 1.389, 21.374], [8.197, 7.764, 21.087], [9.975, 0.346, 25.255], [6.474, 5.594, 25.258], [10.008, 3.874, 21.619], [4.609, 9.158, 19.697], [8.266, 2.448, 21.139], [2.969, 0.344, 25.258], [8.136, 9.073, 19.454], [8.223, 5.273, 23.442], [1.226, 7.995, 23.241], [6.47, 2.787, 25.208], [9.972, 4.158, 23.738], [6.483, 9.147, 21.544], [2.956, 6.588, 21.39], [3.076, 7.006, 14.558], [6.505, 6.531, 14.586], [5.996, 10.129, 17.81], [1.182, 4.019, 19.7], [4.784, 4.139, 19.672], [8.222, 6.487, 16.084], [1.195, 9.332, 17.137], [3.02, 1.343, 21.581], [10.423, 8.419, 11.495], [4.662, 1.277, 19.535], [1.496, 2.379, 16.546], [8.072, 8.32, 17.097], [4.643, 6.484, 16.188], [2.809, 8.244, 16.227], [6.397, 7.559, 17.923], [0.972, 0.267, 12.932], [10.043, 8.28, 17.48], [2.875, 5.214, 19.809], [4.894, 2.515, 16.905], [9.204, 1.074, 14.296], [6.604, 1.229, 16.764], [2.004, 1.711, 19.387], [7.833, 6.51, 13.109], [6.717, 4.736, 17.906], [8.264, 10.327, 16.32], [7.454, 10.112, 14.214], [8.39, 4.527, 16.547], [4.618, 8.198, 17.679], [10.063, 5.003, 17.75], [3.076, 1.934, 17.704], [9.882, 9.149, 21.489], [2.968, 4.282, 17.678], [1.237, 9.369, 19.634], [4.77, 6.798, 13.656], [9.999, 1.43, 16.207], [5.028, 4.623, 16.928]]}, "run_times": ["melt and quench of 2 cells with the learned potential PET-MAD, 64 runs (180 atoms): 3,702 to 5,894 s each on 4 vCPUs (AMD EPYC, Intel Xeon).", "r²SCAN relaxation, 128 runs (180 atoms): 91 to 1,520 s each on 16 vCPUs (AMD EPYC, Intel Xeon).", "HSE06 single point, 4 runs (180 atoms): 464 to 622 s each on 16 vCPUs (AMD EPYC)."]}